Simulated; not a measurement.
{"formula": "Sc6Ni16Ge7", "space_group": "Fm-3m", "property": "electric field gradients and quadrupole couplings", "method": {"name": "r²SCAN", "program": "our DFT code", "known_error": "In our tests on 74 crystals, none a known magnet or with a U, 83 quadrupole couplings lay typically 10% from the measured ones, but small ones can be far off, and in four salts with nearly degenerate d orbitals Fe's Mössbauer splittings were mostly 1.6 to 3 times too large."}, "notes": ["The gradients are for atoms at rest. Vzz is the tensor's principal value of largest size. A coupling is the size of eQVzz/h, for the isotope's tabulated quadrupole moment Q (Stone, IAEA, INDC(NDS)-0833, 2021). A site's number counts its element's sites in the structure's order.", "The gradients are those of the magnetic state, whose order, uneven filling of the orbitals or slight distortion can give a site a gradient or an asymmetry that the structure's symmetry forbids. Where it makes a site's atoms differ, the largest is given. An NQR line leaves out the hyperfine field of that order, which would split it."], "caution": "Some of these results are doubtful; see the notes after them.", "structure": {"cell": {"a": 11.553}, "sites": [["Sc", "24e", 0.2869, 0, 0], ["Ni", "32f", 0.12, 0.12, 0.12], ["Ni", "32f", 0.3306, 0.3306, 0.3306], ["Ge", "4a", 0, 0, 0], ["Ge", "24d", 0, 0.25, 0.25]], "relaxed_in": "r²SCAN", "starting_structure": "a calculated one from the Materials Project"}, "values": {"sites": {"Sc": {"Vzz_1e21_V_per_m2": 2.05, "asymmetry": 0.0, "Vzz_axis": "along ⟨100⟩", "isotope": "45Sc", "quadrupole_coupling_size_MHz": 10.9, "highest_NQR_line_MHz": 2.33}, "Ni1": {"Vzz_1e21_V_per_m2": -0.33, "asymmetry": 0.0, "isotope": "61Ni", "quadrupole_coupling_size_MHz": 1.28, "highest_NQR_line_MHz": 0.642}, "Ni2": {"Vzz_1e21_V_per_m2": 1.04, "asymmetry": 0.0, "isotope": "61Ni", "quadrupole_coupling_size_MHz": 4.06, "highest_NQR_line_MHz": 2.03}, "Ge1": {"Vzz_1e21_V_per_m2": 0.0}, "Ge2": {"Vzz_1e21_V_per_m2": -4.49, "asymmetry": 0.93, "isotope": "73Ge", "quadrupole_coupling_size_MHz": 21.3, "highest_NQR_line_MHz": 3.28}}}, "ground_state": {"method": "r²SCAN", "program": "our DFT code", "energy_above_hull_meV_per_atom": 0, "magnetic_order": "ferromagnetic", "kind_of_order_is_decided_in_this_method": false}, "notes_on_the_results": {"notes": ["Among the atoms of Sc, Vzz lies along 3 different directions.", "The gradient at Ni1 and Ni2 is less sure than the known error says. In our repeats of gradients over 0.3 × 10²¹ V/m² that passed our other checks, our DFT code's and VASP's sizes differed by over a quarter at 17 of 48 sites of Ni and 12 of 44 of Ir, against 4% of all others.", "At Ni1, Ni2 and Ge2, a coarser mesh of k-points may change the gradient by up to a quarter, or by 0.04 × 10²¹ V/m² where it is small.", "Where the asymmetry is near 1, Vzz's sign and axis say little.", "The remaining notes are on the crystal's structure and ground state.", "The magnetic order is undecided, since the lowest states are too close to rank with confidence. DFT often gives a metal weak moments that the real one lacks, so this one's may not be real."]}, "run_times": {"this_property": ["Our DFT code, r²SCAN single point with electric field gradients, 2 runs (29 atoms, spin-polarised): 74 s (5×5×5 k-mesh) and 2.2 min (7×7×7 k-mesh) on 16 vCPUs (AMD EPYC)."]}}